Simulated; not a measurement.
{"subject": "Segregation of Al in place of Mo to the (211) twin boundary of MoSi2 (C11b)", "series": ["Guests in place of Mo at the (211) twin boundary of MoSi2 (C11b), in which the guest changes", "Al in place of Mo at the grain boundaries of MoSi2 (C11b), in which the boundary changes"], "method": "Plane-wave PAW r²SCAN, at a cutoff of 450 eV, with no spin–orbit coupling, zero-point energy or entropy. The periodic cell has 162 sites and one guest for every 0.85 nm² of the boundary, 8.4 Å from its images. Its size is fixed, and its second boundary, whose atoms are held, is 12.9 Å away. The learned potential PET-MAD proposed forms at the boundary from 29 starts. r²SCAN relaxed 3 of those forms, mostly the likeliest to be lowest. The perfect crystal, in a cell of 81 sites, was searched likewise. Throughout, the perfect crystal included, the guest replaces one Mo atom. It may prefer another sort of site, which isn't compared here. A guest beside a vacancy wasn't tried, and a large one may lie lower there. Relaxations ran to 0.015 eV/Å, looser than the program's default, on 4 k-points with a Gaussian smearing of 0.25 eV. Each energy is a single point on 27 k-points, at a smearing of 0.15 eV, with a search for lower electronic states, extrapolated to no smearing. In those the program solves a few k-points and interpolates to the rest, which isn't its default, and the search's trials take a coarser mesh. The other cells' meshes are about as dense. The other methods are such single points on r²SCAN's lowest structures, scaled to their own volume of MoSi2: PBEsol (300 eV, lengths × 0.9978) and RPBE (300 eV, lengths × 1.0101). Neighbours are an element's atoms up to 1.25 times as far as its nearest. A segregation energy is a form's energy less that of the guest's lowest form in the perfect crystal, so a negative one means that the boundary binds it. The perfect crystal's lowest form was also relaxed in r²SCAN in a cell of 432 sites. That changes its lowest energy by -0.36 eV in r²SCAN, -0.29 eV in PBEsol and -0.29 eV in RPBE, and the segregation energies count from there. Whether the guest would dissolve or precipitate isn't tested.", "known_errors": "In our tests on 6 cases in conducting compounds, twice the area moved the lowest segregation energy by 0.03 eV on average (3% of the mean size, and at most 0.05 eV), and the change in the work of separation by 0.02 eV on average (2% of the mean size, and at most 0.03 eV). Harder searches on other potentials found a form over 0.05 eV lower, in the bulk or at the boundary, in 1 of 20 random cases, and on the faces in 1 of 20. The wider cells were of NiAl, RuAl and TiN, the searches were in those, ZrN and TaN, and neither had a silicide or an antisite. In MoSi2 and WSi2 a defect's energy can converge slowly with the cell's size. So a weak binding's sign may differ at a lower coverage. ", "lab_check": "Too few measurements could be compared to pass or fail our segregation energies in conducting compounds. Against the only one, a loosely measured free energy in NiAl, r²SCAN bound the guest too strongly, by 438% of the measured size.", "clean_boundary": {"method": "r²SCAN", "crystal": "C11b", "disorientation_deg": 42.11, "energy_J_m2": 1.551, "excess_volume_A": 0.22, "work_of_separation_J_m2": 3.24, "roomiest_hole_radius_A": 2.23, "roomiest_hole_radius_in_the_bulk_A": 1.73, "repeat_in_coincidence_cells": 1, "found_by": "A search of 886 trials on interatomic potentials, ranked by the learned PET-MAD, varied the grains' slide, the boundary's number of atoms and its repeat, at the crystal's composition. r²SCAN relaxed the lowest candidates, and this is the lowest of those that ended soundly, or the simplest that ties with it."}, "in_the_perfect_crystal": [{"form": "in place of Mo", "r²SCAN": {"site_without_the_guest": {"neighbours": "10 Si at a mean 2.60 Å and 4 Mo at a mean 3.20 Å", "Voronoi_volume_A3": 13.3}, "guest_to_neighbours_A": {"Si": [2.63, 2.63, 2.67, 2.67, 2.67, 2.67, 2.67, 2.67, 2.67, 2.67], "Mo": [3.2, 3.2, 3.2, 3.2]}, "guest_Voronoi_volume_A3": 14.1, "largest_move_of_the_host_A": 0.07, "guest_Bader_charge_e": 2.08}}], "at_the_boundary": [{"form": "in place of Mo, 1.6 Å from the plane", "such_places_per_nm2": 7.03, "r²SCAN": {"site_without_the_guest": {"neighbours": "9 Si at a mean 2.59 Å and 4 Mo at a mean 3.20 Å", "Voronoi_volume_A3": 14.0}, "guest_off_that_site_A": 0.46, "guest_to_neighbours_A": {"Si": [2.58, 2.59, 2.63, 2.64, 2.72, 2.8, 2.84, 2.87, 3.03], "Mo": [2.9, 2.98, 3.47, 3.62]}, "guest_Voronoi_volume_A3": 15.8, "largest_move_of_the_host_A": 0.6, "guest_Bader_charge_e": 1.77, "segregation_energy_eV": -1.33}}, {"form": "in place of Mo, on the plane (the roomiest site)", "such_places_per_nm2": 3.51, "r²SCAN": {"site_without_the_guest": {"neighbours": "10 Si at a mean 2.65 Å and 4 Mo at a mean 3.29 Å", "Voronoi_volume_A3": 14.4}, "guest_to_neighbours_A": {"Si": [2.47, 2.52, 2.6, 2.6, 2.72, 2.73, 2.73, 2.89, 2.89, 2.93], "Mo": [3.2, 3.2, 3.52, 3.52]}, "guest_Voronoi_volume_A3": 15.1, "largest_move_of_the_host_A": 0.24, "guest_Bader_charge_e": 1.99, "segregation_energy_eV": -0.65}}, {"form": "in place of Mo, 2.9 Å from the plane (the tightest site)", "such_places_per_nm2": 7.03, "r²SCAN": {"site_without_the_guest": {"neighbours": "9 Si at a mean 2.59 Å and 4 Mo at a mean 3.21 Å", "Voronoi_volume_A3": 13.7}, "guest_to_neighbours_A": {"Si": [2.55, 2.6, 2.63, 2.69, 2.7, 2.7, 2.7, 2.71, 2.73], "Mo": [3.14, 3.21, 3.21, 3.23]}, "guest_Voronoi_volume_A3": 14.8, "largest_move_of_the_host_A": 0.16, "guest_Bader_charge_e": 1.98, "segregation_energy_eV": -0.52}}], "lowest_form": {"segregation_energy_eV": {"r²SCAN": -1.33, "PBEsol": -1.3, "RPBE": -1.28}, "agreement": "The methods agree on the sign. In r²SCAN, PBEsol and RPBE the boundary binds the guest. They span 0.05 eV, or 4% of the largest."}, "cohesion": {"method": "The cell is parted at the weakest cut that was found for the clean boundary (others may be as weak) by 13 Å of vacuum, with a dipole correction, and relaxed. The change in the work of separation is the guest's energy on the faces less that in its lowest form at the boundary (Rice and Wang's measure), so a positive one strengthens it and a negative one embrittles it. This is ideal brittle parting, with no plasticity, and it matters only as far as the guest gathers there. r²SCAN relaxed 1 of the potential's forms on the faces.", "lab_check": "Too few measurements could be compared to pass or fail our changes to cohesion in conducting compounds. r²SCAN had the right sign for 0 of 2 guests that mechanical tests find to strengthen NiAl's boundaries, or for 2 of 2 with the guest left where the cut finds it. No other compound was checked.", "with_the_guest_in_its_lowest_form_on_or_just_under_either_face": {"form": "in place of Mo, 0.4 Å beneath the outermost plane of a face that ends in Mo and Si, though open to the vacuum", "r²SCAN": {"site_without_the_guest": {"neighbours": "7 Si at a mean 2.55 Å and 2 Mo at a mean 3.15 Å"}, "guest_to_neighbours_A": {"Si": [2.53, 2.6, 2.61, 2.67, 2.71, 2.78, 2.79], "Mo": [3.08, 3.22]}, "largest_move_of_the_host_A": 0.22, "guest_Bader_charge_e": 1.55, "change_in_work_function_eV": 0.02, "segregation_energy_eV": -3.16}, "change_in_work_of_separation_eV_per_guest": {"r²SCAN": -1.82, "PBEsol": -1.82, "RPBE": -1.62}, "at_this_coverage": {"r²SCAN": {"J_m2": -0.34, "percent_of_the_clean_work": -10.5}}, "agreement": "The methods agree on the sign. In r²SCAN, PBEsol and RPBE it lowers the work of separation of the boundary. They span 0.20 eV, or 11% of the largest."}, "with_the_guest_left_where_that_cut_finds_it": "the same form"}, "structure": {"about": "The lowest form at the boundary, relaxed in r²SCAN, in Å, from the guest outwards. The boundary is normal to z.", "cell": [[9.307, 3.974, 0.0], [-2.864, 7.948, 0.0], [0.0, 0.0, 25.791]], "atoms": "Al 0.00 0.00 0.00; Si -0.34 -2.56 0.13; Si -1.39 1.80 1.24; Si 0.42 -1.53 -2.10; Si 2.06 1.64 0.16; Si 1.70 -0.98 1.88; Si 0.40 1.01 -2.58; Si -2.49 -1.21 -0.66; Si -0.32 2.78 -0.63; Mo -0.40 0.15 2.87; Mo 2.51 -0.08 -1.60; Si -2.52 1.29 -1.08; Si 1.70 1.56 2.47; Mo -1.74 -0.36 -2.97; Si -0.38 -2.44 2.52; Mo -3.35 0.34 1.34; Si 2.50 -2.66 -1.07; Si 2.57 2.49 -2.09; Mo 3.92 0.31 1.36; Mo 1.72 -3.63 1.37; Si -1.77 -2.94 -2.51; Si -3.47 -2.15 1.32; Si -0.40 2.74 3.32; Si -2.54 -1.22 3.33; Mo 0.41 -4.08 -1.63; Si -1.77 2.19 -3.49; Mo 1.85 4.13 -0.25; Si 3.74 -2.20 1.30; Mo -2.49 -3.84 -0.24; Mo 1.10 -0.63 -4.41; Mo 0.38 3.59 -2.96; Si -2.57 1.31 3.75; Si 4.69 -1.23 -0.66; Mo -4.61 -0.09 -1.64; Mo 2.47 -0.11 4.23; Si 4.67 1.31 -1.10; Si 3.65 3.11 1.45; Si 0.34 -1.51 4.77; Si 3.25 -1.77 -3.48; Si -0.70 -4.86 1.43; Si 3.24 0.77 -3.92; Si 1.10 -3.21 -3.92; Si 2.46 -2.68 3.80; Si 0.33 1.04 5.18; Mo 1.75 4.12 2.92; Si 1.10 1.96 -4.89; Si -1.04 -2.02 -4.88; Mo -2.55 -3.83 2.91; Si -1.05 0.52 -5.35; Si -5.31 1.54 0.10; Si -3.91 -1.77 -3.49; Si -3.92 0.77 -3.92; Si -4.60 2.48 -2.09; Si 4.65 -1.25 3.34; Si 2.50 2.47 4.74; Mo 0.34 -4.07 4.26; Mo -1.81 -0.36 5.65; Si 4.59 1.30 3.77; Si -5.38 1.54 2.56; Si 2.54 5.02 -2.52; Mo 5.38 -0.36 -2.99; Si -1.82 -2.94 5.18; Mo -4.67 -0.11 4.27; Mo 3.24 3.35 -4.42; Mo -1.06 -4.60 -4.42; Mo -1.05 3.10 -5.80; Mo -3.19 -0.88 -5.79; Mo 0.34 3.61 5.66; Si -1.81 2.21 6.15; Si 1.82 -2.28 -6.32; Si 1.80 0.26 -6.74; Si 1.10 4.49 -5.35; Mo 3.96 -0.88 -5.81; Si -4.65 2.48 4.76; Si -3.20 -3.46 -5.35; Si 3.21 -1.76 6.15; Mo 1.06 -0.62 7.07; Si -3.19 1.70 -6.31; Mo -0.34 -1.15 -7.23; Si 3.21 0.77 6.61; Si 1.05 -3.21 6.59; Si -3.95 -1.77 6.16; Si 2.48 5.00 5.19; Si 3.97 1.70 -6.31; Si -0.35 -3.71 -6.74; Si -3.96 0.77 6.59; Mo 5.34 -0.36 5.67; Si -0.33 1.43 -7.72; Si 1.06 1.96 7.55; Si -1.09 -2.02 7.55; Mo 1.81 2.83 -7.23; Si -6.06 1.96 -4.88; Si -1.09 0.52 8.01; Mo 3.20 3.35 7.08; Si -2.48 -2.54 -7.72; Mo -1.09 -4.60 7.08; Si -2.52 -0.01 -8.14; Si -5.36 0.26 -6.73; Si -0.37 3.96 -8.14; Mo 2.51 -1.41 -8.62; Mo -1.08 3.09 8.47; Mo -3.23 -0.88 8.47; Mo -2.49 -5.12 -7.23; Si 1.06 4.49 8.01; Si -3.23 -3.46 8.02; Mo -2.50 2.57 -8.61; Si 4.64 -0.01 -8.14; Si 4.68 -2.54 -7.72; Mo 3.93 -0.88 8.47; Si 1.79 -2.27 8.98; Si 2.55 1.17 -9.12; Si 0.40 -2.81 -9.12; Si 1.78 0.26 9.40; Si 0.37 -0.27 -9.57; Si -3.22 1.70 8.97; Mo -4.65 -1.40 -8.61; Si 3.94 1.70 8.98; Mo -0.36 -1.15 9.89; Si -0.37 -3.71 9.40; Si 3.21 5.93 7.55; Mo 0.38 2.33 -10.00; Si -4.61 1.17 -9.12; Mo -1.77 -1.65 -10.00; Mo 1.79 2.83 9.89; Si -0.35 1.43 10.38; Si -1.81 0.94 -10.34; Si 2.52 3.70 -9.57; Si -1.77 -4.25 -9.57; Si -5.38 0.26 9.40; Si -2.50 -2.54 10.38; Si -2.53 -0.01 10.80; Si 3.20 -3.04 -10.34; Mo -2.51 -5.12 9.89; Si -3.96 -3.04 -10.34; Mo 5.39 -1.65 -10.00; Si -0.38 3.96 10.80; Mo 2.50 -1.41 11.28; Si 1.35 0.66 -11.56; Si 4.66 -2.54 10.38; Si 4.63 -0.01 10.81; Mo 1.16 -1.84 -11.56; Mo -2.51 2.57 11.28; Si -0.80 -3.32 -11.56; Si 2.54 1.17 11.78; Si 3.56 -0.63 -11.56; Si 0.39 -2.81 11.78; Si -1.46 3.35 -11.56; Si -3.60 -0.63 -11.56; Mo 3.31 2.14 -11.56; Si 0.37 -0.27 12.24; Mo -4.66 -1.41 11.28; Mo -3.85 2.14 -11.56; Si -4.62 1.17 11.78; Mo 0.38 2.33 12.66; Mo -1.77 -1.65 12.66; Si 3.50 4.63 -11.56; Si -1.81 0.94 -12.79; Si 2.52 3.70 12.24; Si -1.77 -4.25 12.24; Si 3.20 -3.04 -12.79; Si -3.96 -3.04 -12.79; Mo 5.39 -1.65 12.66"}, "run_times": ["relaxations with the learned potential PET-MAD, which propose the guest's sites, 3 runs (81 to 162 atoms): 62 to 177 s each on 16 vCPUs (AMD EPYC).", "r²SCAN relaxation, 11 runs (81 to 162 atoms): 60 to 911 s each on 8 vCPUs (AMD EPYC, Intel Xeon).", "r²SCAN single point, with a search for lower electronic states, in the DFT code, 4 runs (81 atoms): 231 to 518 s each on 8 vCPUs (AMD EPYC, Intel Xeon).", "PBEsol stresses of the perfect crystal, for its lattice, in the DFT code (3 atoms): 20 s on 16 vCPUs (AMD EPYC).", "PBEsol single point, with a search for lower electronic states, in the DFT code, 4 runs (81 atoms): 78 to 136 s each on 8 vCPUs (AMD EPYC, Intel Xeon).", "RPBE stresses of the perfect crystal, for its lattice, in the DFT code (3 atoms): 19 s on 16 vCPUs (AMD EPYC).", "RPBE single point, with a search for lower electronic states, in the DFT code, 4 runs (81 atoms): 99 to 141 s each on 8 vCPUs (AMD EPYC).", "r²SCAN single point, with a search for lower electronic states, in the DFT code, 2 runs (162 atoms): 27 to 47 s each on one H200.", "r²SCAN single point, with a search for lower electronic states, in the DFT code, 4 runs (162 atoms): 662 to 1,263 s each on 16 vCPUs (AMD EPYC, Intel Xeon).", "PBEsol single point, with a search for lower electronic states, in the DFT code, 2 runs (162 atoms): 141 to 299 s each on 16 vCPUs (AMD EPYC, Intel Xeon).", "PBEsol single point, with a search for lower electronic states, in the DFT code, 2 runs (162 atoms): 14 to 18 s each on one H200.", "RPBE single point, with a search for lower electronic states, in the DFT code, 2 runs (162 atoms): 204 to 241 s each on 16 vCPUs (AMD EPYC, Intel Xeon).", "RPBE single point, with a search for lower electronic states, in the DFT code, 3 runs (162 to 432 atoms): 17 to 32 s each on one H100.", "RPBE single point, with a search for lower electronic states, in the DFT code (162 atoms): 22 s on one H200.", "rev-vdW-DF2 stresses of the perfect crystal, for its lattice, in the DFT code (3 atoms): 36 s on 16 vCPUs (Intel Xeon).", "rev-vdW-DF2 single point, with a search for lower electronic states, in the DFT code, 2 runs (81 atoms): 112 to 273 s each on 8 vCPUs (AMD EPYC, Intel Xeon).", "r²SCAN relaxation (432 atoms): 21 s on one H100.", "r²SCAN single point, with a search for lower electronic states, in the DFT code, 2 runs (432 atoms): 69 to 109 s each on one H100.", "PBEsol single point, with a search for lower electronic states, in the DFT code, 2 runs (432 atoms): 27 to 35 s each on one H100.", "rev-vdW-DF2 single point, with a search for lower electronic states, in the DFT code, 2 runs (432 atoms): 34 to 42 s each on one H100."]}